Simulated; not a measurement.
{"formula": "CaC2O2N2", "space_group": "R3c", "property": "infrared spectrum", "method": {"name": "r²SCAN, from the harmonic vibrations at Γ and the Born charges", "program": "dft", "known_error": "In our tests of r²SCAN on 200 measured infrared and Raman lines of 41 crystals, half of the frequencies were within 1.6% and nine in ten within 7%, soft ones worst, but no intensity was compared with a measurement."}, "notes": ["By symmetry, the optical modes are 20A1 + 41E, seen in both Raman and infrared spectra; and 21A2, seen in neither.", "Only a few kinds of bond are examined in naming a mode's motion, so it may also stretch others.", "The lines are at their harmonic, transverse frequencies. Stability away from Γ wasn't calculated. Intensities are areas, averaged over directions and for a mole of the formula as it's written. A relative one has the largest as 100, and is null where symmetry forbids the line. Brackets give the direction of the field that is absorbed. Only the main shares of the kinetic energy are given.", "The remaining notes are on the crystal's structure and ground state.", "The gap in r²SCAN is typically 20 to 30% too narrow, by our tests."], "caution": "Some of these results are doubtful; see the notes after them.", "structure": {"cell": {"a": 11.503, "c": 12.074}, "sites": [["Ca", "18b", 0.0063, 0.3585, 0], ["C", "18b", 0.122, 0.0158, 0.1428], ["C", "18b", 0.1307, 0.0441, 0.883], ["O", "18b", 0.1261, 0.4242, 0.8152], ["O", "18b", 0.1663, 0.4086, 0.5448], ["N", "18b", 0.0165, 0.1263, 0.6417], ["N", "18b", 0.0461, 0.1353, 0.3842]], "relaxed_in": "r²SCAN", "starting_structure": "a calculated one from the Materials Project"}, "values": {"infrared_active_lines": 61, "strongest_line_cm-1": 1512, "its_intensity_km_per_mol": 1318, "total_intensity_km_per_mol": 5285, "highest_polar_longitudinal_frequency_cm-1": 1613, "lines": [{"frequency_cm-1": 49, "symmetry": "E (⊥ c)", "relative_intensity": 0, "raman_active": true, "kinetic_energy": "O 44%, Ca 34%"}, {"frequency_cm-1": 78, "symmetry": "E (⊥ c)", "relative_intensity": 0, "raman_active": true, "kinetic_energy": "Ca 38%, O 37%"}, {"frequency_cm-1": 87, "symmetry": "A2", "relative_intensity": null, "raman_active": false, "kinetic_energy": "O 59%, Ca 15%", "motion": "turns C₃O₃N₃ groups"}, {"frequency_cm-1": 101, "symmetry": "A1 (∥ c)", "relative_intensity": 0, "raman_active": true, "kinetic_energy": "O 68%, N 15%", "motion": "turns C₃O₃N₃ groups"}, {"frequency_cm-1": 116, "symmetry": "A2", "relative_intensity": null, "raman_active": false, "kinetic_energy": "Ca 62%, O 25%"}, {"frequency_cm-1": 118, "symmetry": "A1 (∥ c)", "relative_intensity": 8, "raman_active": true, "kinetic_energy": "Ca 60%"}, {"frequency_cm-1": 140, "symmetry": "E (⊥ c)", "relative_intensity": 0, "raman_active": true, "kinetic_energy": "Ca 46%, O 26%, N 17%"}, {"frequency_cm-1": 149, "symmetry": "E (⊥ c)", "relative_intensity": 2, "raman_active": true, "kinetic_energy": "Ca 41%, O 23%, N 19%"}, {"frequency_cm-1": 156, "symmetry": "E (⊥ c)", "relative_intensity": 0, "raman_active": true, "kinetic_energy": "Ca 32%, O 32%, N 21%"}, {"frequency_cm-1": 158, "symmetry": "A1 (∥ c)", "relative_intensity": 0, "raman_active": true, "kinetic_energy": "Ca 85%"}, {"frequency_cm-1": 159, "symmetry": "A2", "relative_intensity": null, "raman_active": false, "kinetic_energy": "Ca 42%, O 34%"}, {"frequency_cm-1": 162, "symmetry": "E (⊥ c)", "relative_intensity": 2, "raman_active": true, "kinetic_energy": "Ca 42%, O 25%, N 22%"}, {"frequency_cm-1": 172, "symmetry": "E (⊥ c)", "relative_intensity": 2, "raman_active": true, "kinetic_energy": "O 33%, N 30%, Ca 19%"}, {"frequency_cm-1": 179, "symmetry": "A2", "relative_intensity": null, "raman_active": false, "kinetic_energy": "O 30%, N 30%, C 26%", "motion": "shifts C₃O₃N₃ groups"}, {"frequency_cm-1": 185, "symmetry": "A1 (∥ c)", "relative_intensity": 0, "raman_active": true, "kinetic_energy": "O 49%, Ca 20%, N 18%", "motion": "turns C₃O₃N₃ groups"}, {"frequency_cm-1": 202, "symmetry": "E (⊥ c)", "relative_intensity": 4, "raman_active": true, "kinetic_energy": "Ca 42%, N 34%, O 19%"}, {"frequency_cm-1": 206, "symmetry": "E (⊥ c)", "relative_intensity": 7, "raman_active": true, "kinetic_energy": "Ca 47%, O 29%"}, {"frequency_cm-1": 217, "symmetry": "A2", "relative_intensity": null, "raman_active": false, "kinetic_energy": "N 34%, Ca 29%, C 23%", "motion": "shifts C₃O₃N₃ groups"}, {"frequency_cm-1": 222, "symmetry": "A1 (∥ c)", "relative_intensity": 0, "raman_active": true, "kinetic_energy": "Ca 54%, N 18%, O 17%"}, {"frequency_cm-1": 227, "symmetry": "A2", "relative_intensity": null, "raman_active": false, "kinetic_energy": "Ca 42%, O 38%"}, {"frequency_cm-1": 229, "symmetry": "E (⊥ c)", "relative_intensity": 3, "raman_active": true, "kinetic_energy": "Ca 38%, O 31%, N 25%"}, {"frequency_cm-1": 236, "symmetry": "E (⊥ c)", "relative_intensity": 0, "raman_active": true, "kinetic_energy": "Ca 57%, O 28%"}, {"frequency_cm-1": 243, "symmetry": "E (⊥ c)", "relative_intensity": 4, "raman_active": true, "kinetic_energy": "Ca 43%, N 37%"}, {"frequency_cm-1": 249, "symmetry": "A1 (∥ c)", "relative_intensity": 0, "raman_active": true, "kinetic_energy": "O 37%, Ca 35%"}, {"frequency_cm-1": 254, "symmetry": "E (⊥ c)", "relative_intensity": 17, "raman_active": true, "kinetic_energy": "Ca 39%, N 29%, O 23%"}, {"frequency_cm-1": 255, "symmetry": "A2", "relative_intensity": null, "raman_active": false, "kinetic_energy": "Ca 69%, O 18%"}, {"frequency_cm-1": 263, "symmetry": "E (⊥ c)", "relative_intensity": 1, "raman_active": true, "kinetic_energy": "O 50%, N 33%"}, {"frequency_cm-1": 271, "symmetry": "A1 (∥ c)", "relative_intensity": 6, "raman_active": true, "kinetic_energy": "O 55%, N 29%", "motion": "bends C₃O₃N₃ groups"}, {"frequency_cm-1": 288, "symmetry": "A2", "relative_intensity": null, "raman_active": false, "kinetic_energy": "O 43%, N 29%, Ca 22%", "motion": "bends C₃O₃N₃ groups"}, {"frequency_cm-1": 289, "symmetry": "E (⊥ c)", "relative_intensity": 2, "raman_active": true, "kinetic_energy": "N 45%, O 28%, Ca 23%", "motion": "bends C₃O₃N₃ groups"}, {"frequency_cm-1": 297, "symmetry": "E (⊥ c)", "relative_intensity": 3, "raman_active": true, "kinetic_energy": "N 46%, O 45%", "motion": "bends C₃O₃N₃ groups"}, {"frequency_cm-1": 318, "symmetry": "A2", "relative_intensity": null, "raman_active": false, "kinetic_energy": "O 69%, N 25%", "motion": "bends C₃O₃N₃ groups"}, {"frequency_cm-1": 322, "symmetry": "E (⊥ c)", "relative_intensity": 0, "raman_active": true, "kinetic_energy": "N 75%, O 20%", "motion": "bends C₃O₃N₃ groups"}, {"frequency_cm-1": 335, "symmetry": "A1 (∥ c)", "relative_intensity": 1, "raman_active": true, "kinetic_energy": "O 57%, N 36%", "motion": "bends C₃O₃N₃ groups"}, {"frequency_cm-1": 452, "symmetry": "E (⊥ c)", "relative_intensity": 0, "raman_active": true, "kinetic_energy": "O 81%", "motion": "bends C₃O₃N₃ groups"}, {"frequency_cm-1": 453, "symmetry": "E (⊥ c)", "relative_intensity": 0, "raman_active": true, "kinetic_energy": "O 80%", "motion": "bends C₃O₃N₃ groups"}, {"frequency_cm-1": 481, "symmetry": "E (⊥ c)", "relative_intensity": 0, "raman_active": true, "kinetic_energy": "O 85%", "motion": "bends C₃O₃N₃ groups"}, {"frequency_cm-1": 490, "symmetry": "E (⊥ c)", "relative_intensity": 0, "raman_active": true, "kinetic_energy": "O 84%", "motion": "bends C₃O₃N₃ groups"}, {"frequency_cm-1": 617, "symmetry": "E (⊥ c)", "relative_intensity": 0, "raman_active": true, "kinetic_energy": "N 47%, O 29%, C 23%", "motion": "bends C₃O₃N₃ groups"}, {"frequency_cm-1": 618, "symmetry": "E (⊥ c)", "relative_intensity": 0, "raman_active": true, "kinetic_energy": "N 47%, O 29%, C 24%", "motion": "bends C₃O₃N₃ groups"}, {"frequency_cm-1": 629, "symmetry": "E (⊥ c)", "relative_intensity": 0, "raman_active": true, "kinetic_energy": "N 47%, O 29%, C 23%", "motion": "bends C₃O₃N₃ groups"}, {"frequency_cm-1": 631, "symmetry": "E (⊥ c)", "relative_intensity": 1, "raman_active": true, "kinetic_energy": "N 46%, O 29%, C 23%", "motion": "bends C₃O₃N₃ groups"}, {"frequency_cm-1": 718, "symmetry": "A1 (∥ c)", "relative_intensity": 0, "raman_active": true, "kinetic_energy": "O 74%, C 23%", "motion": "bends C₃O₃N₃ groups"}, {"frequency_cm-1": 719, "symmetry": "A2", "relative_intensity": null, "raman_active": false, "kinetic_energy": "O 71%, C 24%", "motion": "bends C₃O₃N₃ groups"}, {"frequency_cm-1": 726, "symmetry": "A1 (∥ c)", "relative_intensity": 0, "raman_active": true, "kinetic_energy": "O 62%, C 27%", "motion": "bends C₃O₃N₃ groups"}, {"frequency_cm-1": 726, "symmetry": "A2", "relative_intensity": null, "raman_active": false, "kinetic_energy": "O 65%, C 26%", "motion": "bends C₃O₃N₃ groups"}, {"frequency_cm-1": 743, "symmetry": "A1 (∥ c)", "relative_intensity": 0, "raman_active": true, "kinetic_energy": "O 40%, C 36%, N 24%", "motion": "bends C₃O₃N₃ groups"}, {"frequency_cm-1": 746, "symmetry": "A2", "relative_intensity": null, "raman_active": false, "kinetic_energy": "O 41%, C 35%, N 24%", "motion": "bends C₃O₃N₃ groups"}, {"frequency_cm-1": 757, "symmetry": "A1 (∥ c)", "relative_intensity": 0, "raman_active": true, "kinetic_energy": "O 39%, C 36%, N 25%", "motion": "bends C₃O₃N₃ groups"}, {"frequency_cm-1": 759, "symmetry": "A2", "relative_intensity": null, "raman_active": false, "kinetic_energy": "O 38%, C 36%, N 26%", "motion": "bends C₃O₃N₃ groups"}, {"frequency_cm-1": 791, "symmetry": "E (⊥ c)", "relative_intensity": 0, "raman_active": true, "kinetic_energy": "C 84%", "motion": "bends C₃O₃N₃ groups"}, {"frequency_cm-1": 806, "symmetry": "E (⊥ c)", "relative_intensity": 0, "raman_active": true, "kinetic_energy": "C 84%", "motion": "bends C₃O₃N₃ groups"}, {"frequency_cm-1": 810, "symmetry": "E (⊥ c)", "relative_intensity": 0, "raman_active": true, "kinetic_energy": "C 84%", "motion": "bends C₃O₃N₃ groups"}, {"frequency_cm-1": 824, "symmetry": "E (⊥ c)", "relative_intensity": 0, "raman_active": true, "kinetic_energy": "C 84%", "motion": "bends C₃O₃N₃ groups"}, {"frequency_cm-1": 827, "symmetry": "A1 (∥ c)", "relative_intensity": 9, "raman_active": true, "kinetic_energy": "C 65%, N 32%", "motion": "bends C₃O₃N₃ groups"}, {"frequency_cm-1": 845, "symmetry": "A2", "relative_intensity": null, "raman_active": false, "kinetic_energy": "C 65%, N 31%", "motion": "bends C₃O₃N₃ groups"}, {"frequency_cm-1": 850, "symmetry": "A2", "relative_intensity": null, "raman_active": false, "kinetic_energy": "C 65%, N 31%", "motion": "bends C₃O₃N₃ groups"}, {"frequency_cm-1": 860, "symmetry": "A1 (∥ c)", "relative_intensity": 0, "raman_active": true, "kinetic_energy": "C 66%, N 30%", "motion": "bends C₃O₃N₃ groups"}, {"frequency_cm-1": 1004, "symmetry": "A1 (∥ c)", "relative_intensity": 0, "raman_active": true, "kinetic_energy": "N 97%", "motion": "stretches C–N symmetrically"}, {"frequency_cm-1": 1007, "symmetry": "A2", "relative_intensity": null, "raman_active": false, "kinetic_energy": "N 97%", "motion": "stretches C–N symmetrically"}, {"frequency_cm-1": 1018, "symmetry": "A1 (∥ c)", "relative_intensity": 0, "raman_active": true, "kinetic_energy": "N 98%", "motion": "stretches C–N symmetrically"}, {"frequency_cm-1": 1020, "symmetry": "A2", "relative_intensity": null, "raman_active": false, "kinetic_energy": "N 98%", "motion": "stretches C–N symmetrically"}, {"frequency_cm-1": 1153, "symmetry": "E (⊥ c)", "relative_intensity": 1, "raman_active": true, "kinetic_energy": "N 65%, O 27%", "motion": "stretches C–N"}, {"frequency_cm-1": 1153, "symmetry": "E (⊥ c)", "relative_intensity": 1, "raman_active": true, "kinetic_energy": "N 65%, O 26%", "motion": "stretches C–N"}, {"frequency_cm-1": 1155, "symmetry": "E (⊥ c)", "relative_intensity": 14, "raman_active": true, "kinetic_energy": "N 65%, O 26%", "motion": "stretches C–N"}, {"frequency_cm-1": 1156, "symmetry": "E (⊥ c)", "relative_intensity": 0, "raman_active": true, "kinetic_energy": "N 65%, O 26%", "motion": "stretches C–N"}, {"frequency_cm-1": 1258, "symmetry": "A2", "relative_intensity": null, "raman_active": false, "kinetic_energy": "N 53%, C 47%", "motion": "stretches C–N antisymmetrically"}, {"frequency_cm-1": 1261, "symmetry": "A1 (∥ c)", "relative_intensity": 0, "raman_active": true, "kinetic_energy": "N 53%, C 47%", "motion": "stretches C–N antisymmetrically"}, {"frequency_cm-1": 1264, "symmetry": "A1 (∥ c)", "relative_intensity": 0, "raman_active": true, "kinetic_energy": "N 53%, C 47%", "motion": "stretches C–N antisymmetrically"}, {"frequency_cm-1": 1266, "symmetry": "A2", "relative_intensity": null, "raman_active": false, "kinetic_energy": "N 53%, C 47%", "motion": "stretches C–N antisymmetrically"}, {"frequency_cm-1": 1415, "symmetry": "E (⊥ c)", "relative_intensity": 53, "raman_active": true, "kinetic_energy": "C 72%, O 18%", "motion": "stretches C–O"}, {"frequency_cm-1": 1436, "symmetry": "E (⊥ c)", "relative_intensity": 12, "raman_active": true, "kinetic_energy": "C 72%, O 17%", "motion": "stretches C–O"}, {"frequency_cm-1": 1444, "symmetry": "E (⊥ c)", "relative_intensity": 61, "raman_active": true, "kinetic_energy": "C 70%, O 18%", "motion": "stretches C–O"}, {"frequency_cm-1": 1471, "symmetry": "E (⊥ c)", "relative_intensity": 34, "raman_active": true, "kinetic_energy": "C 71%, O 17%", "motion": "stretches C–O"}, {"frequency_cm-1": 1489, "symmetry": "E (⊥ c)", "relative_intensity": 13, "raman_active": true, "kinetic_energy": "C 65%, N 30%", "motion": "stretches C–N"}, {"frequency_cm-1": 1512, "symmetry": "E (⊥ c)", "relative_intensity": 100, "raman_active": true, "kinetic_energy": "C 64%, N 35%", "motion": "stretches C–N"}, {"frequency_cm-1": 1519, "symmetry": "E (⊥ c)", "relative_intensity": 2, "raman_active": true, "kinetic_energy": "C 62%, N 36%", "motion": "stretches C–N"}, {"frequency_cm-1": 1522, "symmetry": "E (⊥ c)", "relative_intensity": 30, "raman_active": true, "kinetic_energy": "C 62%, N 34%", "motion": "stretches C–N"}, {"frequency_cm-1": 1545, "symmetry": "A1 (∥ c)", "relative_intensity": 0, "raman_active": true, "kinetic_energy": "C 78%, O 21%", "motion": "stretches C–O"}, {"frequency_cm-1": 1566, "symmetry": "A2", "relative_intensity": null, "raman_active": false, "kinetic_energy": "C 78%, O 21%", "motion": "stretches C–O"}, {"frequency_cm-1": 1581, "symmetry": "A1 (∥ c)", "relative_intensity": 0, "raman_active": true, "kinetic_energy": "C 78%, O 21%", "motion": "stretches C–O"}, {"frequency_cm-1": 1590, "symmetry": "A2", "relative_intensity": null, "raman_active": false, "kinetic_energy": "C 77%, O 22%", "motion": "stretches C–O"}]}, "ground_state": {"method": "r²SCAN", "program": "dft", "energy_above_hull_meV_per_atom": 6, "magnetic_order": "none"}, "notes_on_the_results": {"notes": ["The Born charges, as means over directions and each element's atoms, are 2.61 for Ca, 1.86 for C, −1.69 for O and −1.48 for N. A line's dipole needn't follow from the mean Born charges, since their principal values run from 0.47 to 3.21 for C, from −2.98 to −0.93 for O and from −2.51 to −0.55 for N.", "The stiffness against its softest strain is too small, or too uncertain, to tell whether the structure is mechanically stable."]}, "run_times": {"this_property": ["r²SCAN DFPT Γ-point phonons, permittivity and Born charges with their ground state (42 atoms, 3×3×3 k-mesh, further k-points of its own for the field's response): 2.7 min on 16 vCPUs (AMD EPYC)."]}}